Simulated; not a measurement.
{"formula": "CaScIn2", "space_group": "P4/mmm", "property": "relaxed structure and formation energy", "method": {"name": "r²SCAN", "program": "dft", "known_error": "On alloys and other crystals with few anions or none in our tests, it missed measured formation enthalpies by 0.05 eV per atom and volumes by 1.5% on average. Its competing phases and elements may have used any of our builds. Put on one zero, their energies agreed within 0.13 meV per atom in nine of ten, but about one magnetic run in fifty ended in another state."}, "notes": ["A learned potential took the relaxation's first steps, and DFT finished it. No distortion of lower symmetry was looked for, except any that an order of spins or orbitals brings, so the crystal may be unstable against one.", "The hull is built from a list of measured and predicted phases of these elements, in the same method. Most of those were relaxed by a learned potential and then loosely by DFT, which in a few left the potential's cell as it was.", "In our tests the cohesive energies of 22 transition metals missed by 0.4 eV per atom on average, and a compound carries its elements' errors in proportion.", "The states at the Fermi level are averaged over about 0.1 eV.", "The formation energy is relative to fcc Ca, hcp Sc (ferromagnetic in r²SCAN, unlike the real metal; the moments lower that metal by about 40 meV per Sc atom) and tetragonal In.", "Our list of phases has no other structure of this formula, so none was compared."], "structure": {"cell": {"a": 3.639, "c": 7.574}, "sites": [["Ca", "1a", 0, 0, 0], ["Sc", "1b", 0, 0, 0.5], ["In", "2h", 0.5, 0.5, 0.2736]], "relaxed_in": "r²SCAN", "before_relaxation": {"source": "a calculated one from the Alexandria database", "space_group": "P4/mmm", "cell": {"a": 3.659, "c": 7.56}, "sites": [["Ca", "1a", 0, 0, 0], ["Sc", "1b", 0, 0, 0.5], ["In", "2h", 0.5, 0.5, 0.2729]]}}, "values": {"formation_energy_eV_per_atom": -0.539, "energy_above_hull_meV_per_atom": 32, "cohesive_energy_eV_per_atom": 3.27, "band_gap_eV": 0.0, "states_at_fermi_level_per_eV_per_atom": 0.49, "unenhanced_sommerfeld_coefficient_mJ_per_K2_per_mol_of_atoms": 1.17, "density_g_per_cm3": 5.21, "volume_Å3_per_atom": 25.07, "magnetic_order": "none", "dimensions_of_bonding": 3, "is_polar": false, "nearest_neighbours_Å": {"Sc–In": 3.09, "Ca–In": 3.3}, "neighbours": {"Ca": "8 In at 3.30 Å, 4 Ca at 3.64 Å and 2 Sc at 3.79 Å", "Sc": "8 In at 3.09 Å, 4 Sc at 3.64 Å and 2 Ca at 3.79 Å", "In": "4 Sc at 3.09 Å, 4 Ca at 3.30 Å and 5 In (1 at 3.43 and 4 at 3.64 Å)"}, "lowest_mixture_of_other_formulas": [{"formula": "CaIn", "space_group": "I4/mmm", "share_of_atoms": 0.5, "formation_energy_eV_per_atom": -0.586, "structure_is_from": "the Materials Project"}, {"formula": "ScIn", "space_group": "P4/mmm", "share_of_atoms": 0.5, "formation_energy_eV_per_atom": -0.556, "structure_is_from": "the Materials Project"}], "energy_above_that_mixture_meV_per_atom": 32}, "notes_on_the_results": {"notes": ["No lower state came from starting with parallel or opposed spins."]}, "run_times": {"relaxation_and_ground_state": ["The learned potential PET-MAD, first guess at the structure, which DFT may not use (4 atoms): 15 s on 4 vCPUs (Intel Xeon).", "r²SCAN single point, 11 runs: from 5 s (4 atoms, 294 k-points, light settings) to 18 s (8 atoms, 192 k-points, spin-polarised, light settings) on 4 vCPUs (AMD EPYC), summing to 92 s.", "r²SCAN relaxation (4 atoms, 384 k-points, 4 steps): 9 s on 4 vCPUs (AMD EPYC).", "r²SCAN relaxation (4 atoms, 1,944 k-points, 5 steps): 11 s on 16 vCPUs (AMD EPYC).", "r²SCAN single point with band energies (4 atoms, 432 k-points, bands at 205 k-points): 12 s on 4 vCPUs (AMD EPYC).", "Together these used 11 vCPU-minutes."]}}